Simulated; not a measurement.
{"formula": "Ba2Y2Zn8O13", "space_group": "Cm", "property": "band gap under pressure", "method": {"name": "r²SCAN, from cells of slightly less and more volume with the shape and atoms relaxed, at 0 K", "program": "dft", "known_error": "In our tests of r²SCAN on nine mostly stiff crystals without moments, the gap's dE/d ln V was on average 1.0 eV from the measured one and its dE/dP 7 meV per GPa, though a soft crystal's error per GPa can be many times that."}, "notes": ["The remaining notes are on the crystal's structure and ground state.", "The gap of an oxide of Zn, Cd, In or tetravalent Sn in r²SCAN is often half the real one."], "caution": "Some of these results are doubtful; see the notes after them.", "structure": {"cell": {"a": 10.97, "b": 6.388, "c": 10.146, "beta": 90.23}, "sites": [["Ba", "2a", 0, 0, 0], ["Ba", "2a", 0.3312, 0, 0.4948], ["Y", "2a", 0.3061, 0, 0.1337], ["Y", "2a", 0.9953, 0, 0.6271], ["Zn", "2a", 0.5038, 0, 0.785], ["Zn", "2a", 0.6582, 0, 0.5516], ["Zn", "2a", 0.6858, 0, 0.065], ["Zn", "2a", 0.8381, 0, 0.3066], ["Zn", "4b", 0.0712, 0.2502, 0.3147], ["Zn", "4b", 0.2509, 0.2391, 0.8078], ["O", "2a", 0.1717, 0, 0.281], ["O", "2a", 0.1905, 0, 0.7101], ["O", "2a", 0.6616, 0, 0.2515], ["O", "2a", 0.674, 0, 0.7493], ["O", "2a", 0.8258, 0, 0.4964], ["O", "4b", 0.0486, 0.2704, 0.5032], ["O", "4b", 0.2091, 0.2314, -0.0024], ["O", "4b", 0.4174, 0.2591, 0.2154], ["O", "4b", 0.4294, 0.2631, 0.7912]], "relaxed_in": "r²SCAN", "starting_structure": "a calculated one from the Materials Project"}, "values": {"gap_slope_with_pressure_meV_per_GPa": 9.2, "gap_slope_with_log_volume_eV": -1.0, "least_direct_gap_slope_with_log_volume_eV": -1.0, "hydrostatic_bulk_modulus_GPa": 109}, "ground_state": {"method": "r²SCAN", "program": "dft", "energy_above_hull_meV_per_atom": 45, "band_gap_eV": 2.08, "magnetic_order": "none"}, "notes_on_the_results": {"notes": ["With 2% less and more volume (steps of 0.02 in ln V), and the shape and atoms relaxed, the pressure changes by +2.28 and −2.09 GPa, which is a bulk modulus of 109 GPa. Each 1% of volume changes a by 0.37%, b by 0.22% and c by 0.40%, and the angles too.", "The r²SCAN gap changes by +19 meV when squeezed and by −21 meV when stretched, so dE/d ln V is −1.00 eV and dE/dP is 9.2 meV per GPa.", "The gap stays direct, so the least direct gap has nearly the same slope.", "Its elastic constants didn't settle whether the structure is mechanically stable, and these results are for it with its symmetry kept.", "The remaining notes are on the crystal's structure and ground state.", "The crystal's relaxation moved far from the starting structure."]}, "run_times": {"this_property": ["r²SCAN relaxation in a fixed cell, 7 runs (25 atoms, 120 k-points): from 35 s (2 steps) to 74 s (6 steps) on 16 vCPUs, summing to 5.5 min.", "r²SCAN single point with band energies, 3 runs (25 atoms): from 13 s (24 k-points, bands at 28 k-points) to 18 s (30 k-points, bands at 40 k-points) on 16 vCPUs (AMD EPYC), summing to 47 s.", "Together these used 1.7 vCPU-hours."]}}